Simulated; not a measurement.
{"molecule": "SiCl2(NH2)", "what": "The cross section and rate for the ionisation of amidodichlorosilicon by electrons, with its polarisability, in the gas", "formula": "H2Cl2NSi", "ligands": {"NH2": "amido"}, "about": "Each species is calculated as one molecule in vacuum, in its lowest form found. Molecules are chosen to fill series, and some have never been made.", "series": ["The ions of MCl2(NH2), in the gas", "The ions of Si(NH2)X2, in the gas", "The ions of SiCl2X, in the gas", "The ions of SiClₙ(NH2), in the gas", "The ions of SiCl₃₋ₙ(NH2)ₙ, in the gas", "The ions of SiCl2(NH2)ₙ, in the gas"], "method": {"structure": "The lowest form found of the neutral, a doublet, from starts that the learned potential OrbMol-v2 proposed. It was relaxed in ωB97X-D3(BJ), in PySCF.", "cross_section": "The binary-encounter-Bethe (BEB) model of Kim and Rudd (Phys. Rev. A 50, 3954), a formula with no fitted constant, on the binding and kinetic energies of Hartree–Fock orbitals from PySCF 2.15.1. Those are in def2-TZVP. The level with the largest share (95%) of the orbital that ωB97X-D3(BJ)'s ion lacks is moved to ωB97M-V's vertical ionisation energy, as is any that lies above that, and the others keep Hartree–Fock's energies, which are often too deep. The rates depend strongly on those levels, so they're rougher than the peak. It's the total over all the ions that a collision gives, but leaves out excitation followed by autoionisation. Orbitals of like energies are listed together. Atoms beyond Ne have that basis uncontracted, and SBKJC core potentials, after Huo and Kim (Chem. Phys. Lett. 319, 576). Ionisation from those cores is left out.", "on_G₀W₀'s_levels": "The same sum, on ωB97X-D3(BJ)'s orbitals in that basis, with their binding energies from PySCF's G₀W₀ (density-fitted, by analytic continuation), and with no level moved. Each estimates a band of the photoelectron spectrum, without spin–orbit coupling, though beyond about 20 eV a real band often breaks up into satellites. Levels that DFT puts deeper than 40 eV only keep DFT's energies, and are marked so. A level's make-up is Löwdin's, in the free atoms' orbitals. Each spin has levels of its own, which only roughly stand for the ion's multiplets.", "dipole_and_polarisability": "ωB97M-V without its VV10 term, in PySCF, with all electrons in x2c-TZVPPall and diffuse functions. The polarisability is the electronic part alone, from the dipole in small static fields."}, "checks_against_measurements": ["On 13 measured peak cross sections of main-group molecules (etchants, CO2 and halides of Si, Ga, Ge and Sn), BEB on Hartree–Fock's levels is off by a mean of 1.54 Å² (20.6%), and it misses the limits that were set beforehand (20% in values, 50% in their differences, and 85% of those with the right sign). Its mean signed error is -9.8%, and its largest is 3.71 Å². Its differences between related molecules are 38% off, and 10 of the 11 that are clearly not zero have the right sign. On those 13, BEB on G₀W₀'s levels is off by 22.7%, and misses the limits too. On 7 more (alcohols, oxides of nitrogen and C2H2), which are too few to judge, the two are off by 12.5% and 20.6%, or 16.1% and 19.5% with a rough value for SiMe4.", "The rates, and the cross sections away from the peak, aren't checked.", "On 240 measured photoelectron bands up to 20 eV, of 50 small closed-shell molecules with no metal (matched in order), G₀W₀ is off by a mean of 0.24 eV (1.6%) and at most 1.0 eV, which passes the limit of 3% that was set beforehand. On 58 measured first bands of closed shells, many with heavy atoms, G₀W₀ is off by a mean of 0.15 eV (1.3%) and at most 0.5 eV, which passes the limit of 3% that was set beforehand. Radicals' aren't checked.", "On 16 measured polarisabilities (of hydrides, halides, three metallocenes and OsO4), ωB97M-V is off by a mean of 0.31 Å³ (3.6%), which passes the limit of 6% that was set beforehand, as do its trends. It had no case like this one, so this counts as unchecked."], "vertical_ionisation_energy_eV": {"ωB97M-V": 8.15, "PBE0-D3(BJ)": 8.31, "r²SCAN-D4": 8.28, "B2GP-PLYP-D3(BJ)": 8.22, "CCSD(T)": 8.21}, "Hartree–Fock_orbitals_[binding_eV,kinetic_eV,electrons]": [[9.3, 24.0, 1, "moved to the ionisation energy"], [11.8, 36.5, 1], [12.4, 34.8, 1], [12.6, 23.9, 3], [13.0, 24.0, 2], [13.3, 24.6, 1], [13.6, 22.1, 1], [14.5, 22.9, 2], [15.0, 23.6, 1], [15.6, 27.1, 1], [16.2, 28.7, 1], [18.8, 34.5, 2], [19.0, 26.2, 1], [19.7, 23.8, 1], [29.7, 14.8, 2], [30.1, 18.0, 2], [31.9, 43.9, 2], [423.6, 601.8, 2]], "BEB_cross_section_Å²": {"10 eV": 0.242, "12 eV": 0.495, "15 eV": 1.63, "20 eV": 4.29, "30 eV": 7.98, "50 eV": 10.9, "70 eV": 11.5, "100 eV": 11.0, "200 eV": 8.55, "500 eV": 4.92, "1000 eV": 2.95}, "its_peak": {"eV": 70, "Å²": 11.5}, "BEB_rate_coefficient_for_Maxwellian_electrons_m³_per_s": {"kT = 2 eV": {"value": 3.5e-16, "with_the_methods'_highest_and_lowest_ionisation_energies": [3.2e-16, 3.5e-16]}, "kT = 3 eV": {"value": 2.5e-15, "with_the_methods'_highest_and_lowest_ionisation_energies": [2.4e-15, 2.5e-15]}, "kT = 5 eV": {"value": 1.6e-14, "with_the_methods'_highest_and_lowest_ionisation_energies": [1.5e-14, 1.6e-14]}, "kT = 10 eV": {"value": 8.1e-14, "with_the_methods'_highest_and_lowest_ionisation_energies": [8e-14, 8.1e-14]}}, "on_G₀W₀'s_levels": {"G₀W₀_levels_[binding_eV,kinetic_eV,electrons,make-up]": [[8.5, 24.7, 1, "30% Si 3p, 24% Cl 3p"], [11.0, 37.2, 1, "71% N 2p, 21% Cl 3p"], [11.4, 36.4, 1, "60% N 2p, 33% Cl 3p"], [12.0, 24.1, 3, "99% Cl 3p"], [12.4, 24.3, 2, "94% Cl 3p"], [12.6, 24.9, 1, "88% Cl 3p"], [12.9, 21.6, 1, "71% Cl 3p"], [13.4, 21.3, 1, "58% Cl 3p, 23% Si 3p"], [13.9, 23.7, 1, "81% Cl 3p"], [14.2, 23.8, 1, "82% Cl 3p"], [14.7, 28.2, 1, "48% Cl 3p, 27% N 2p"], [15.1, 29.4, 1, "42% Cl 3p, 32% N 2p"], [17.7, 35.0, 2, "64% N 2p, 29% H 1s"], [17.9, 24.4, 2, "37% N 2p, 23% Cl 3p"], [25.2, 14.9, 2, "86% Cl 3s"], [25.7, 20.7, 2, "69% Cl 3s"], [27.7, 41.9, 2, "52% N 2s, 21% H 1s"], [392.4, 601.3, 2, "100% N 1s", "DFT's"]], "BEB_cross_section_Å²": {"10 eV": 0.169, "12 eV": 0.475, "15 eV": 2.05, "20 eV": 5.07, "30 eV": 9.12, "50 eV": 12.2, "70 eV": 12.7, "100 eV": 12.1, "200 eV": 9.32, "500 eV": 5.32, "1000 eV": 3.19}, "its_peak": {"eV": 68, "Å²": 12.7}, "BEB_rate_coefficient_for_Maxwellian_electrons_m³_per_s": {"kT = 2 eV": 3.6e-16, "kT = 3 eV": 2.8e-15, "kT = 5 eV": 1.8e-14, "kT = 10 eV": 9.2e-14}, "agreement": "Its first level, at 8.53 eV, is 5% above ωB97M-V's vertical ionisation energy. Its peak is 11% above that on Hartree–Fock's levels, and its rate at kT = 3 eV is 13% above theirs."}, "in_ωB97M-V": {"dipole_moment_D": 2.63, "mean_polarisability_Å³": 9.92}, "atoms_in_ωB97X-D3(BJ)_Å": "Si 0.000 0.000 0.000; Cl -0.988 1.732 -0.504; Cl 0.300 -0.121 2.031; N 1.540 0.069 -0.730; H 1.637 0.359 -1.691; H 2.273 -0.558 -0.436", "run_times": ["ωB97X-D3(BJ) relaxations of a neutral species, with its vibrations, and its single points in four functionals and with spin–orbit coupling, and its ions at that structure, its Hartree–Fock orbitals and its dipole in small fields, in PySCF (6 atoms): 298 s on 4 vCPUs (AMD EPYC).", "ωB97X-D3(BJ) single points of a neutral and its cation, with the neutral's Hartree–Fock orbitals and G0W0 levels, in PySCF (6 atoms): 61 s on 4 vCPUs (AMD EPYC)."]}